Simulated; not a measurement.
{"step": "TiCpCl3* → TiCl3* + (Cp)*", "covered_by": "(Cp)*, 6 in the cell, or 3.3 a nm²", "abbreviations": {"Cp": "cyclopentadienyl, C5H5"}, "face": "C54-TiSi₂(111)", "about": "Part of a network of reactions for the thermal atomic layer deposition of TiSi2 on itself. The slab was cut from the crystal at rev-vdW-DF2's lattice (a = 4.805, b = 8.267, c = 8.541 Å), and is 6.9 Å thick, with its lowest 42% of atoms held and Si outermost. In rev-vdW-DF2 it had the lowest surface energy of 26 endings of 9 low-index faces that aren't polar, each in its smallest cell, at chemical potentials midway between those of the film's equilibria with its two neighbouring solids. In rev-vdW-DF2's tests of this slab with Cl, CO and an adatom, a finer k-mesh than the energies' moved an energy of adsorption by up to 0.01 eV (1.1%), a wider cell (where the site was the same) by 0.006 eV (0.5%), and more held layers by 0.04 eV (3.5%), where the percentages are of those energies' mean size. The film is taken to be this form of the crystal, though it may grow in another, or be amorphous.", "method": "Plane-wave PAW DFT in our DFT code. rev-vdW-DF2 made the structures and vibrations, from starts that learned potentials proposed, and r²SCAN+rVV10, optB88-vdW and RPBE are single points on those structures. optB88-vdW is close kin to rev-vdW-DF2, so their agreement shows little. RPBE has no dispersion, so it binds large fragments too weakly, to the slab and to each other. A star marks what is adsorbed. Energies are electronic, with no zero-point energy unless they say so. PET-MAD ran with D3 dispersion. The slab is Ti32Si64, with its lowest 40 atoms held, in a cell of 1.82 nm² by 27.5 Å, with a dipole correction. Its k-mesh is 2×2 shifted for structures and 2×2 shifted for energies, which are extrapolated from a Gaussian smearing of 0.2 eV. Each energy had a search for lower electronic states. rev-vdW-DF2's also tested for a magnet, and the other methods have spin only where it found one. In a bond or a structure the slab's atoms are marked (s) and the layer's (l), and z is from the slab's highest atom under the layer alone. Atoms count as bonded within 1.22 times the sum of their covalent radii plus 0.1 Å, and hollows of different stacking aren't told apart. Wavenumbers are with the slab held still, so by the reduced mass the stretch of a bond to one of its atoms is too low, by up to about half where that atom is much the lighter. The layer is held still too, so the stretch of a heavy atom's bond to one of its light atoms can be several times too low. The layer's copies are spectators, and whatever the equation names is added to them. Every structure has that same count, which stay whole on the slab but are arranged anew, and its energy is taken against the layer alone, as its own search arranged it, which needn't be the lowest way. What is added can squeeze the spectators into the rest of a small cell, which can cost more than on a wide face at this coverage. Only a metal atom that is added, bare or in a complex, may bond to spectators, and not if one of its ligands is their like. Any other bond to one counts as another species, and so as another step. Whether such a layer would form, or last at a process's temperature, isn't tested here. Each reactant and product is at its lowest found, in a cell of its own with the whole layer. But TiCpCl3* was sought by landing the free molecule, so a lower form may lie behind a barrier. A path may pass through such a form, and the values still count from the given one.", "the_layer_alone_in_rev-vdW-DF2": {"copies_by_their_bonds": {"C to 1 Si": 5, "C to 1 Si and 1 Ti; H to 1 Ti": 1}}, "search": "The learned potential PET-MAD began 32 scans, tried tops in 176 further arrangements of the spectators, and refined the lowest. DFT tried 1 of its lowest paths, and a lower one may exist. Moves between sites, of the spectators too, are taken to be faster than the step.", "known_errors": ["Against 15 barriers of small molecules on Ru, Rh, Ir and NiAl, derived from measurements (three are those of functionals that match molecular beams, one of them RPBE), the mean absolute error was 0.41 eV (46% of the mean size) in rev-vdW-DF2, 0.50 (55%) in r²SCAN+rVV10, 0.35 (39%) in optB88-vdW and 0.16 (18%) in RPBE. On average rev-vdW-DF2 put the 7 from the gas 0.56 eV (77%) too low, the 5 splittings on the surface 0.29 eV (31%) too low and the 3 recombinations 0.28 eV (22%) too high. In rev-vdW-DF2, 29 differences between them of over 0.2 eV (0.87 on average) were 58% off, and 86% had the right sign. So rev-vdW-DF2 missed our pass mark (0.2 eV and 25%, with differences under 50% off and 85% right in sign). RPBE met it. Trends between faces are barely tested. No measured case had a halogen, a precursor or a large ligand, or was on Mo or a silicide.", "In all 26 whole reactions that were checked against tabulated enthalpies (of metal halides, carbonyls and RuO₄), all four methods put the way from the gaseous precursor to the film too far uphill, by a mean 1.6 to 1.9 eV a molecule (47% to 57% of the mean size). Their spread doesn't show this error, and how it's shared among the steps is unknown.", "That check is of clean faces. Among spectators only two values were checked, water's binding among O on Ru and CO's barrier to burning among O on Rh (with 0.44 of a layer, against the measured 0.5), and the mean absolute error was 0.18 eV (20% of the mean size) in rev-vdW-DF2, 0.33 (37%) in r²SCAN+rVV10, 0.18 (21%) in optB88-vdW and 0.27 (30%) in RPBE. These are too few for a pass.", "A lower arrangement may exist. A fragment that is no step's reactant has seldom had such a start.", "Of 161 random states and tops on covered faces, a search twice as long from another seed found one lower by over 0.1 eV for 29 (18%), by 1.12 eV at most, and only a higher one for 25. It found one for 1 of the 2 that had none.", "In 14 random cases with no spin in the narrower cells, VASP's r²SCAN+rVV10 gave the saddles' heights over their two ends within 0.008 eV of this program's on average (1.0% of their mean size), and 0.04 eV at worst."], "outcome": "On the lowest proposed path DFT couldn't converge this step's saddle, so the barrier is only an estimate, which may be too high or too low. The top is no stationary point: DFT relaxed it with its reacting coordinates held where PET-MAD's path was highest, and with springs on any other bond within the adsorbate that was about to part. Its distances from the slab were held too, as a first relaxation slid away from that point or was otherwise unsound. ", "top_above_the_reactants_eV": {"clean": {"rev-vdW-DF2": 0.93, "r²SCAN+rVV10": 1.06, "optB88-vdW": 1.06, "RPBE": 1.73}}, "top_above_the_free_molecule_eV": {"clean": {"rev-vdW-DF2": 0.34, "r²SCAN+rVV10": 0.46, "optB88-vdW": 0.34, "RPBE": 2.1}}, "in_rev-vdW-DF2": {"apart": {"TiCpCl3*": "it lies clear of the slab"}, "at_the_top": {"bonds_to_the_slab_Å": {"Ti1–Si(s)": [2.58]}, "own_bonds_Å": {"C2–C4": 1.42, "C4–C6": 1.42, "C6–C8": 1.42, "C2–C10": 1.42, "C8–C10": 1.41, "Ti1–Cl12": 2.21, "Ti1–Cl13": 2.22, "Ti1–Cl14": 2.22}, "bader_charge_e": -0.22, "bader_charges_e": {"Ti1": 1.68, "C2": -0.05, "C4": -0.12, "C6": -0.05, "C8": -0.05, "C10": -0.05, "Cl12": -0.55, "Cl13": -0.58, "Cl14": -0.57}, "work_function_eV": {"the_layer_alone": 4.22, "with_it": 4.77}, "moment_of_the_cell_μB": 0.5, "wavenumbers_cm-1": "112i 36 48 55 63 65 79 85 94 107 112 119 127 141 178 336 441 452 515 545 548 658 686 725 735 832 850 929 957 992 1008 1123 1192 1213 1252 1402 1432 3103 3114 3126 3128 3142", "to_the_nearest_spectators_Å": ["Cl14–H(l) 2.45", "Cl12–H(l) 2.52", "Cl14–H(l) 2.54"]}}, "notes": ["Some of the clean face's values are from a cell of another width.", "In RPBE the reactant lies above the free molecule at this structure, so barriers and rates from that state mean little there."], "run_times": ["a search for a fragment's layers with the learned potential PET-MAD (216 atoms): 9,488 s on 16 vCPUs (AMD EPYC).", "anneals by molecular dynamics, and relaxations with a learned potential, and not DFT (156 atoms): 101 s on one shared H100.", "relaxations with a learned potential, and not DFT (156 atoms): 2 s on one shared H100.", "rev-vdW-DF2 relaxation of a slab in our DFT code, 4 runs (156 atoms): 371 to 689 s each on 16 vCPUs (AMD EPYC).", "rev-vdW-DF2 single point on a slab in our DFT code, with a search for lower electronic states, 4 runs (156 to 170 atoms): 84 to 512 s each on 16 vCPUs (AMD EPYC, Intel Xeon).", "a search for a fragment's poses with the learned potential PET-MAD (110 atoms): 641 s on 16 vCPUs (AMD EPYC).", "a search for a step's saddles with the learned potential PET-MAD, 2 runs (110 to 170 atoms): 3,184 to 8,591 s each on 16 vCPUs (AMD EPYC, Intel Xeon).", "a search for a fragment's poses among spectators with the learned potential PET-MAD (170 atoms): 1,022 s on 16 vCPUs (AMD EPYC).", "rev-vdW-DF2 search for a saddle and its ends in our DFT code, with the learned potential PET-MAD choosing the steps (170 atoms): 9,216 s on 16 vCPUs (AMD EPYC).", "r²SCAN+rVV10 single point on a slab in our DFT code, with a search for lower electronic states, 2 runs (156 to 170 atoms): 145 to 530 s each on 16 vCPUs (AMD EPYC, Intel Xeon).", "optB88-vdW single point on a slab in our DFT code, with a search for lower electronic states, 2 runs (156 to 170 atoms): 44 to 417 s each on 16 vCPUs (AMD EPYC, Intel Xeon).", "RPBE single point on a slab in our DFT code, with a search for lower electronic states, 2 runs (156 to 170 atoms): 92 to 288 s each on 16 vCPUs (Intel Xeon).", "rev-vdW-DF2 relaxation of a held top in our DFT code, with the learned potential PET-MAD choosing the steps (170 atoms): 2,042 s on 16 vCPUs (Intel Xeon).", "rev-vdW-DF2 force constants of an adsorbate by finite differences in our DFT code, 3 runs (170 atoms): 1,550 to 2,851 s each on 16 vCPUs (Intel Xeon)."]}